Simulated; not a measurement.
{"formula": "Na3MoBr8", "space_group": "C222", "property": "band gap", "method": {"name": "HSE06, without phonons or spin–orbit coupling", "program": "dft", "known_error": "In our tests HSE06 left no gap in two magnets that are measured to have one of about 1 eV or more."}, "notes": ["The calculation keeps the crystal's symmetry, so it could miss a gap that needs orbitals or charges to order, or atoms to pair.", "Spin–orbit coupling, which is left out, can open a gap in a partly filled 4d or 5d shell.", "An atomic sphere holds only a third to three quarters of a 4d or 5d ion's spin.", "The remaining notes are on the crystal's structure and ground state.", "r²SCAN+U+rVV10 can choose the wrong magnetic order, or give one to a crystal that really has none."], "caution": "Some of these results are doubtful; see the notes after them.", "values": {"band_gap_eV": 0.0, "sizes_of_the_largest_moments_within_atomic_spheres_μB": {"Mo": 1.35}}, "structure": {"cell": {"a": 7.22, "b": 11.406, "c": 8.692}, "sites": [["Na", "2a", 0, 0, 0], ["Na", "4k", 0.25, 0.25, 0.7521], ["Mo", "2d", 0, 0, 0.5], ["Br", "4g", 0, 0.2506, 0], ["Br", "4h", 0, 0.2262, 0.5], ["Br", "8l", 0.248, -0.0038, 0.708]], "relaxed_in": "r²SCAN+U+rVV10 (U = 2.7 eV on Mo)", "starting_structure": "a calculated one from the Alexandria database"}, "ground_state": {"method": "r²SCAN+U+rVV10", "program": "dft", "energy_above_hull_meV_per_atom": 128, "band_gap_eV": 0.0, "magnetic_order": "ferromagnetic", "kind_of_order_is_decided_in_this_method": false}, "notes_on_the_results": {"notes": ["Neither spin has a gap at the Fermi level in HSE06.", "HSE06's run for the gap ends with other moments than the ground state's: the net moment per formula unit goes from 1.00 to 1.50 μB.", "The remaining notes are on the crystal's structure and ground state.", "The magnetic order is undecided, since the lowest states are too close to rank with confidence.", "The crystal comes out as a metal with its U, which suits insulators: a U favours moments, and an order of charges or orbitals that would open a gap can be missed."]}, "run_times": {"this_property": ["HSE06 single point with band energies, 2 runs (12 atoms, 48 k-points, bands at 12 k-points, spin-polarised): 54 to 62 s each on 32 vCPUs (Intel Xeon).", "PBEsol+U single point, 6 runs (12 atoms, 8 k-points, spin-polarised): 7 to 13 s each on 4 vCPUs (Intel Xeon), summing to 60 s.", "PBEsol+U search for the lowest filling of the orbitals (12 atoms, 8 k-points, spin-polarised, light settings): 2.4 min on 4 vCPUs (Intel Xeon).", "Together these used 75 vCPU-minutes."]}}